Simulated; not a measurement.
{"formula": "Cu15AuAl4", "space_group": "P4/mmm", "property": "Bader charges", "method": {"name": "r²SCAN, with Bader's analysis of the density", "program": "our DFT code", "known_error": "In our tests on over 100 crystals, our DFT code's and VASP's mean charges of an element differed by 0.01 e in the median, and by about 0.3 e at most, in perchlorates, where our DFT code's match a calculation with all the electrons."}, "notes": ["Sites are numbered by element in the order of the structure's list, and are given only where an element's atoms differ by 0.05 e or more.", "A Bader charge is not an oxidation state: in a salt it's usually smaller, and in an alloy it also counts how the atoms share the space.", "Our own script averages the atoms' charges, and gives any maximum of the density on a bond between two like atoms of a non-metal or metalloid to those atoms.", "Electrons between the atoms, as in an electride, count as an atom's unless the density has a maximum there.", "The values leave out spin–orbit coupling."], "values": {"mean_charges_e": {"Cu": -0.39, "Au": -0.6, "Al": 1.6}, "charges_of_unlike_sites_e": {"Cu1": 0.2, "Cu2": -0.56, "Cu3": -0.46, "Cu4": -0.48, "Cu5": -0.2, "Cu6": -0.55}, "mean_basin_volumes_Å3": {"Cu": 13.2, "Au": 18.0, "Al": 7.3}}, "structure": {"cell": {"a": 3.677, "c": 18.159}, "sites": [["Cu", "1a", 0, 0, 0], ["Cu", "2e", 0, 0.5, 0.5], ["Cu", "2g", 0, 0, 0.2046], ["Cu", "2g", 0, 0, 0.4012], ["Cu", "4i", 0, 0.5, 0.106], ["Cu", "4i", 0, 0.5, 0.3028], ["Au", "1c", 0.5, 0.5, 0], ["Al", "2h", 0.5, 0.5, 0.2034], ["Al", "2h", 0.5, 0.5, 0.4016]], "relaxed_in": "r²SCAN", "starting_structure": "a calculated one from the Alexandria database"}, "ground_state": {"method": "r²SCAN", "program": "our DFT code", "energy_above_hull_meV_per_atom": 15, "magnetic_order": "none"}, "run_times": {"this_property": ["Our DFT code, r²SCAN single point with Bader charges (20 atoms, 900 k-points): 60 s on 16 vCPUs (Intel Xeon)."]}}